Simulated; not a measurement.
{"formula": "InAlN2", "space_group": "Pmc2_1", "property": "point defect", "of": {"defect": "interstitial H"}, "method": {"name": "HSE06 supercell at one k-point, with the atoms held where r²SCAN left them after a search in PBEsol, and corrected for its size", "program": "VASP 6.6.1, with our DFT code for the band gap and the permittivities, and pydefect 0.10.1 for the correction", "known_error": "Hydrogen's levels were 0.09 eV from measured ones on average in eight semiconductors."}, "notes": ["Charges from +1 to −1 were calculated, in a supercell of 64 atoms whose images lie 10.3 Å apart. There, at one mean-value k-point, away from Γ, VASP relaxed twelve defect structures with PBEsol, and then, with r²SCAN, the best at each charge that the defect held. A relaxation stops, often at its first step in the second functional, once it is predicted to gain under 4 meV more in the first or 8 meV in the second, and that gain is counted. One that runs out of steps may have up to 50 meV left. The size correction (after Kumagai and Oba) uses a static permittivity of 9.6 to 11.0 by axis.", "Only its likeliest places were calculated, so a lower one may have been missed. Only the nearest neighbours are listed, so longer bonds may be left out.", "The remaining notes are on the crystal's structure and ground state.", "The gap in r²SCAN is typically 20 to 30% too narrow, by our tests."], "caution": "Some of these results are doubtful; see the notes after them.", "values": {"host_band_gap_eV": 2.5, "stable_charges": [1, 0], "transition_levels": [{"charges": "+1/0", "above_valence_band_eV": 2.48, "below_conduction_band_eV": 0.03, "kind": "shallow donor"}]}, "structure": {"cell": {"a": 3.294, "b": 5.771, "c": 5.372}, "sites": [["In", "2a", 0, 0.176, 0], ["Al", "2b", 0.5, 0.3394, 0.4984], ["N", "2a", 0, 0.1893, 0.5937], ["N", "2b", 0.5, 0.3659, 0.1484]], "relaxed_in": "r²SCAN", "starting_structure": "an ordered model of a disordered alloy, made by putting other elements into a structure from the Materials Project or the Crystallography Open Database and relaxing it with the learned potential PET-OMat"}, "ground_state": {"method": "r²SCAN", "program": "our DFT code", "energy_above_hull_meV_per_atom": 39, "magnetic_order": "none"}, "notes_on_the_results": {"notes": ["VASP then ran HSE06 on three of the defect's structures and on the perfect cell, with the atoms held. Those are the states that were stable in r²SCAN or might become so, and the hybrid hasn't tested any other charge. The valence-band top is the perfect cell's highest level, moved by r²SCAN's step from its k-point to the true top, and the gap of 2.5 eV is HSE06's by our DFT code.", "As the Fermi level rises through the gap, the defect's charge goes from +1 to 0. (+1/0) is shallow: no deeper state of its electron was found, and a hydrogen-like model with a calculated band mass of 0.21 free-electron masses binds it by roughly 0.028 eV. No negative state was found to be stable in the gap (though the crossing (+1/−1) lies only 0.11 eV inside the conduction band).", "Counting from the valence-band top, the study from r²SCAN's energies, in the same gap, has (+1/0) shallow, about 0.028 eV from the conduction-band bottom by a hydrogen-like model.", "At a charge of +1, it has 1 N at 1.04 Å.", "In HSE06 some of the charge is in a band at a charge of 0, so that state is left out.", "These further numbers aren't settled. A state at a charge of 0 isn't counted, since some of the charge is in a band. If it is counted, then by HSE06's own states, at +1, 0 and −1, (+1/0) lies 0.56 eV inside the conduction band. The energy of so spread an electron depends on the cell. At its one k-point, the perfect crystal's lowest empty level lies 0.95 eV above the conduction-band bottom, and the electron gains up to 0.16 eV by exchange with itself.", "A shallow level's depth isn't the hybrid's own, since the model takes its mass and permittivity from the study in r²SCAN. HSE06 often makes so wide a gap too narrow, by a few tenths of an eV or, in the widest, by over 2 eV, so levels may lie further from one edge or both than is given, and one just inside the true gap may be missed.", "The remaining notes are on the crystal's structure and ground state.", "Another structure of this formula, one from the Materials Project in space group Pna2_1, lies 26 meV per atom below the crystal."]}, "run_times": {"this_property": ["Our DFT code, r²SCAN single point (8 atoms, 90 k-points): 6 s on 4 vCPUs (AMD EPYC).", "Our DFT code, HSE06 single point with band energies (8 atoms, 108 k-points, bands at 2 k-points): 31 s on 16 vCPUs (AMD EPYC).", "Our DFT code, r²SCAN single point with band energies (8 atoms, 250 k-points, bands at 4 k-points): 8 s on 4 vCPUs (AMD EPYC).", "Our DFT code, r²SCAN DFPT Γ-point phonons, permittivity and Born charges with their ground state (8 atoms, 144 k-points, further k-points of its own for the field's response): 22 s on 16 vCPUs (AMD EPYC).", "pydefect, finite-size charge corrections, 17 runs: 2 to 3 s each on 4 vCPUs (AMD EPYC), summing to 36 s.", "Its runs, timed or not, include those on the perfect crystal, and the semilocal search for the defect's structures."]}}